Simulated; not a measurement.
{"formula": "C16H26Cu2N4O12", "space_group": "P-1", "property": "band gap", "method": {"name": "HSE06, without phonons or spin–orbit coupling", "program": "dft", "known_error": "In our tests on nine magnetic oxides of copper, HSE06's gap was always wider than the measured one, by 1.4 eV on average."}, "notes": ["Excitations within a partly filled d shell can absorb light far below this gap.", "Coordinates of k are in the reciprocal axes of the conventional cell.", "The remaining notes are on the crystal's structure and ground state.", "r²SCAN binds monovalent Cu in oxides too weakly against divalent Cu and the metal, by about 0.1 eV for each Cu atom in our test against measurement. So it makes Cu₂O unstable against CuO and Cu, though the real one is stable.", "r²SCAN+rVV10 can choose the wrong magnetic order, or give one to a crystal that really has none."], "values": {"band_gap_eV": 3.58, "gap_type": "direct", "valence_top_at": "zone-boundary point k = (0.5, 0.5, 0)", "conduction_bottom_at": "zone-boundary point k = (0.5, 0.5, 0)", "least_direct_gap_eV": 3.58, "sizes_of_the_largest_moments_within_atomic_spheres_μB": {"Cu": 0.76}}, "structure": {"cell": {"a": 7.106, "b": 7.856, "c": 10.83, "alpha": 77.81, "beta": 81.44, "gamma": 64.7}, "sites": [["N", "2i", 0.1314, 0.0824, 0.3478], ["N", "2i", 0.2423, 1.0107, 0.2463], ["H", "2i", 0.0141, 0.5811, 0.8502], ["H", "2i", 0.0254, 0.505, 0.7036], ["H", "2i", 0.1273, 0.1414, 0.5211], ["H", "2i", 0.1762, 0.6547, 0.3335], ["H", "2i", 0.253, 0.4298, 0.7861], ["H", "2i", 0.2551, 0.7346, 0.6711], ["H", "2i", 0.2895, 0.6613, 0.5422], ["H", "2i", 0.271, 0.1346, 0.6706], ["H", "2i", 0.3214, 0.3871, 0.071], ["H", "2i", 0.3763, 0.4934, 0.3935], ["H", "2i", 0.4017, 0.3192, 0.2295], ["H", "2i", 0.4525, 0.5024, 0.1284], ["H", "2i", 0.4751, 0.1161, 0.8462], ["Cu", "2i", 0.0829, 1.0101, 0.0927], ["C", "2i", 0.052, 0.2932, 0.8708], ["C", "2i", 0.0863, 0.463, 0.7968], ["C", "2i", 0.2305, 0.0788, 0.4432], ["C", "2i", 0.3511, 0.775, 0.9125], ["C", "2i", 0.4493, 0.9358, 0.2412], ["C", "2i", 0.4489, 1.0011, 0.4455], ["C", "2i", 0.4414, 0.3672, 0.1312], ["C", "2i", 0.4395, 0.0731, 0.6608], ["O", "2i", 0.0327, 0.7831, 0.1828], ["O", "2i", 0.1122, 0.2339, 0.9818], ["O", "2i", 0.1976, 0.8223, 0.847], ["O", "2i", 0.2332, 0.5825, 0.4138], ["O", "2i", 0.3423, 0.8372, 0.0127], ["O", "2i", 0.3613, 0.6736, 0.6082]], "relaxed_in": "r²SCAN+rVV10", "starting_structure": "a measured one from the Crystallography Open Database"}, "ground_state": {"method": "r²SCAN+rVV10", "program": "dft", "energy_above_hull_meV_per_atom": 198, "band_gap_eV": 1.3, "magnetic_order": "antiferromagnetic"}, "notes_on_the_results": {"notes": ["The remaining notes are on the crystal's structure and ground state.", "Its volume ends 8% smaller than in the measured structure from which it began. The calculation leaves out thermal and zero-point expansion."]}, "run_times": {"this_property": ["HSE06 single point with band energies (60 atoms, 18 k-points, bands at 8 k-points, spin-polarised): 2.5 min on 32 vCPUs (AMD EPYC)."]}}